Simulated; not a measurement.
{"formula": "NbRh", "space_group": "Pmma", "property": "surface energy and work function", "of": {"face": "(0 0 1)", "termination": "Nb, with 2 Rh at 0.61 Å beneath it as cut"}, "method": {"name": "r²SCAN on a slab", "program": "dft", "known_error": "In our r²SCAN tests, work functions were 0.2 eV too low on average and up to 0.7 (37 faces of 16 crystals), and five elements' mean surface energies within 21% of measurement; compounds' are untested."}, "notes": ["The surface stress is rough: in our test on one face of a metal, it went from 0.8 to 1.9 N/m with the mesh and the thickness.", "The cut breaks 30.8 Nb–Rh (2.81 to 2.85 Å), 10.3 Nb–Nb (2.90 Å) and 5.1 Rh–Rh (2.81 Å) bonds per nm², for the two new faces together.", "The slab is bare and stoichiometric. A learned potential (PET-OMat) chose its cut and starting positions, from which r²SCAN relaxed it. A reconstruction may have been missed, and no other thickness was tried."], "caution": "The crystal's structure or ground state is in some doubt; see the notes after the results.", "values": {"surface_energy_J_per_m2": 2.4, "work_function_eV": 4.34, "tensile_surface_stress_averaged_over_directions_N_per_m": 2.0, "outer_atoms_move_out_from_slab_middle_A": {"Nb": -0.21}}, "structure": {"cell": {"a": 13.673, "b": 2.845, "c": 4.826}, "sites": [["Nb", "2e", 0.25, 0, 0.047], ["Nb", "4i", 0.0846, 0, 0.6708], ["Rh", "2f", 0.25, 0.5, 0.5347], ["Rh", "4j", 0.0827, 0.5, 0.1728]], "relaxed_in": "r²SCAN", "starting_structure": "a calculated one from the Materials Project", "slab": {"atoms": 36, "thickness_A": 14.5, "surface_cell": {"a": 2.85, "b": 13.67, "gamma": 90.0}}}, "ground_state": {"method": "r²SCAN", "program": "dft", "energy_above_hull_meV_per_atom": 5, "magnetic_order": "none"}, "notes_on_the_results": {"notes": ["Another cut of this face gives 2.41 J/m².", "The remaining notes are on the crystal's structure and ground state.", "Another structure of this formula, a measured one (COD 2310202) in space group P4/mmm, lies 5 meV per atom below the crystal."]}, "run_times": {"this_property": ["The learned potential PET-OMat, first guess at the structure, which DFT may not use (12 atoms): 7 s on 4 vCPUs (AMD EPYC).", "The learned potential PET-OMat, screening and relaxations of candidate slabs, 3 runs (at most 112 atoms): from 64 s (1 face) to 2.3 min (14 faces) on 16 vCPUs (AMD EPYC), summing to 4.6 min.", "r²SCAN relaxation in a fixed cell, 4 runs (cell with vacuum): from 21 s (12 atoms, 104 k-points, 8 steps) to 51 s (36 atoms, 39 k-points, 7 steps) on 16 vCPUs (AMD EPYC), summing to 2.6 min.", "r²SCAN single point, 7 runs: from 12 s (12 atoms, 228 k-points, cell with vacuum) to 47 s (36 atoms, 76 k-points, cell with vacuum) on 16 vCPUs (AMD EPYC), summing to 3.2 min.", "Together these used 2.8 vCPU-hours.", "These runs were for 4 cuts of its faces together."]}}